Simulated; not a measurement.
{"formula": "Cs6H5F", "space_group": "C2/m", "property": "band gap", "method": {"name": "HSE06, without phonons or spin–orbit coupling, but for the values that name the coupling", "program": "dft", "known_error": "In our tests on 150 semiconductors to which it gave 1 to 4 eV, HSE06 missed the measured gap by 0.3 eV on average, and was up to about 1 eV too narrow in ionic ones."}, "notes": ["Coordinates of k are in the reciprocal axes of the conventional cell."], "values": {"band_gap_eV": 3.52, "gap_type": "direct", "valence_top_at": "Γ", "conduction_bottom_at": "Γ", "least_direct_gap_eV": 3.52, "band_gap_with_spin_orbit_eV": 3.52}, "structure": {"cell": {"a": 7.616, "b": 13.192, "c": 7.61, "beta": 109.51}, "sites": [["Cs", "4i", 0.2585, 0, 0.7425], ["Cs", "8j", 0.2432, 0.3382, 0.7449], ["H", "2a", 0, 0, 0], ["H", "4g", 0, 0.3314, 0], ["H", "4h", 0, 0.1661, 0.5], ["F", "2d", 0, 0.5, 0.5]], "relaxed_in": "r²SCAN+rVV10", "starting_structure": "a calculated one from the Alexandria database"}, "ground_state": {"method": "r²SCAN+rVV10", "program": "dft", "energy_above_hull_meV_per_atom": 8, "band_gap_eV": 2.83, "magnetic_order": "none"}, "notes_on_the_results": {"notes": ["The conduction bands are as low at the zone-boundary point k = (0.5, 0.5, −0.5), to within 0.01 eV.", "Spin–orbit coupling doesn't change the gap in r²SCAN on this structure, and so is taken not to change HSE06's."]}, "run_times": {"this_property": ["HSE06 single point with band energies (12 atoms, 3×3×3 k-mesh, bands at 3 k-points): 10 s on 16 vCPUs (AMD EPYC).", "r²SCAN single point, 2 runs (12 atoms): 6 s (3×3×3 k-mesh) and 16 s (5×5×5 k-mesh) on 4 vCPUs.", "r²SCAN single point with band energies (12 atoms, 3×3×3 k-mesh, bands at 72 k-points): 8 s on 16 vCPUs (AMD EPYC).", "r²SCAN single point with band energies, 2 runs (12 atoms, 3×3×3 k-mesh): 9 s (bands at 15 k-points) and 15 s (bands at 34 k-points) on 4 vCPUs (Intel Xeon).", "r²SCAN+SOC single point with band energies (12 atoms, 3×3×3 k-mesh, with a search for the band edges over many further k-points): 8 s on 16 vCPUs (AMD EPYC).", "Together these used 10 vCPU-minutes.", "Of these, the runs added for a study of the band edges with spin–orbit coupling (methods run: r²SCAN, r²SCAN+SOC) used 7.3 vCPU-minutes.", "A calculation may also rest on runs that weren't added for it."]}}